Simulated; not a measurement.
{"formula": "YZrGa", "space_group": "P4/nmm", "property": "Bader charges", "method": {"name": "r²SCAN, with Bader's analysis of the density", "program": "our DFT code", "known_error": "In our tests on over 100 crystals, our DFT code's and VASP's mean charges of an element differed by 0.01 e in the median, and by about 0.3 e at most, in perchlorates, where our DFT code's match a calculation with all the electrons."}, "notes": ["A Bader charge is not an oxidation state: in a salt it's usually smaller, and in an alloy it also counts how the atoms share the space.", "Our own script averages the atoms' charges, and gives any maximum of the density on a bond between two like atoms of a non-metal or metalloid to those atoms.", "Electrons between the atoms, as in an electride, count as an atom's unless the density has a maximum there."], "caution": "The crystal's structure or ground state is in some doubt; see the notes after the results.", "structure": {"origin_choice": 2, "cell": {"a": 4.247, "c": 7.915}, "sites": [["Y", "2c", 0.25, 0.25, 0.3483], ["Zr", "2a", 0.75, 0.25, 0], ["Ga", "2c", 0.25, 0.25, 0.7422]], "relaxed_in": "r²SCAN", "starting_structure": "a calculated one from the Alexandria database"}, "values": {"mean_charges_e": {"Y": 1.54, "Zr": 0.5, "Ga": -2.04}, "mean_basin_volumes_Å3": {"Y": 18.3, "Zr": 20.6, "Ga": 32.5}}, "ground_state": {"method": "r²SCAN", "program": "our DFT code", "energy_above_hull_meV_per_atom": 24, "magnetic_order": "ferromagnetic", "kind_of_order_is_decided_in_this_method": false}, "notes_on_the_results": {"notes": ["The remaining notes are on the crystal's structure and ground state.", "Another structure of this formula, one from Alexandria in space group I4/mmm, lies 8 meV per atom below the crystal.", "The magnetic order is undecided, since the lowest states are too close to rank with confidence. DFT often gives a metal weak moments that the real one lacks, so this one's may not be real."]}, "run_times": {"this_property": ["Our DFT code, r²SCAN single point with Bader charges (6 atoms, 648 k-points, spin-polarised): 39 s on 4 vCPUs (AMD EPYC)."]}}